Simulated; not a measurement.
{"formula": "MgMnCu4Ga2", "space_group": "P4/mmm", "property": "Bader charges", "method": {"name": "r²SCAN, with Bader's analysis of the density", "program": "our DFT code", "known_error": "In our tests on over 100 crystals, our DFT code's and VASP's mean charges of an element differed by 0.01 e in the median, and by about 0.3 e at most, in perchlorates, where our DFT code's match a calculation with all the electrons."}, "notes": ["Sites are numbered by element in the order of the structure's list, and are given only where an element's atoms differ by 0.05 e or more.", "A Bader charge is not an oxidation state: in a salt it's usually smaller, and in an alloy it also counts how the atoms share the space.", "Our own script averages the atoms' charges, and gives any maximum of the density on a bond between two like atoms of a non-metal or metalloid to those atoms.", "Electrons between the atoms, as in an electride, count as an atom's unless the density has a maximum there.", "The remaining notes are on the crystal's structure and ground state.", "r²SCAN can give a metal moments that are too large, or that the real one lacks, and can choose the wrong order."], "values": {"mean_charges_e": {"Mg": 1.6, "Mn": 0.67, "Cu": -0.5, "Ga": -0.15}, "charges_of_unlike_sites_e": {"Ga1": -0.07, "Ga2": -0.22}, "mean_basin_volumes_Å3": {"Mg": 5.3, "Mn": 11.4, "Cu": 14.8, "Ga": 15.5}}, "structure": {"cell": {"a": 4.261, "c": 5.894}, "sites": [["Mg", "1a", 0, 0, 0], ["Mn", "1d", 0.5, 0.5, 0.5], ["Cu", "4i", 0, 0.5, 0.2595], ["Ga", "1b", 0, 0, 0.5], ["Ga", "1c", 0.5, 0.5, 0]], "relaxed_in": "r²SCAN", "starting_structure": "a calculated one from the Open Quantum Materials Database"}, "ground_state": {"method": "r²SCAN", "program": "our DFT code", "energy_above_hull_meV_per_atom": 56, "magnetic_order": "ferromagnetic"}, "run_times": {"this_property": ["Our DFT code, r²SCAN single point with Bader charges (8 atoms, 864 k-points, spin-polarised): 1.7 min on 4 vCPUs (Intel Xeon)."]}}